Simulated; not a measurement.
{"material": "amorphous SiO₂/largely crystalline HfO₂ with an oxide layer of 50% Bi and 50% Zr", "family": "dipole layers between amorphous silica and largely crystalline hafnia", "design": {"dopant": "Bi", "codopant": "Zr", "share": 50}, "added_cations_1e14_per_cm2": {"Bi": 3.63, "Zr": 3.63}, "method": "Learned potentials made this structure. NEP89 quenched the two films, and PET-MAD relaxed them, and then, with every mass set to 25 u, melted the middle of the stack at 5000 K, held it at 3200 K for 4.5 ps, cooled it to 1400 K in 9 ps and then to 100 K, and relaxed it. r²SCAN at 500 eV (PAW, Γ point, dipole correction) then relaxed it for up to 12 steps, towards 0.12 eV/Å. Atoms tagged 0 stayed where the potentials put them, and those tagged 2 moved as one body. The undoped stacks' and crystalline oxides' values were calculated beforehand in the DFT code, with the same PAW files. A threshold shift is the vacuum step of a blank, which is the same stack with a layer of HfO₂, less this stack's.", "check_against_measurements": "This method missed its check: for six elements, differences between mean shifts were 0.32 V off, where 0.25 was allowed and predicting no change gives 0.44. That supports a large change's direction, and not its size. The other quantities are unchecked. No measured shift was compared for Bi. No measured shift was compared for Zr.", "limits": "There is no silicon channel, gate metal or fixed charge, and the layer was put at the interface by hand. The potentials have no explicit long-range electrostatics. PET-MAD's energies favour large dipoles more than r²SCAN's do, so it probably exaggerates differences between layers. The slab's free faces can set its gap. The melt's height is fixed by an assumed volume for each oxide, which the added thickness mostly repeats.", "note": "This is one small glass. Its step scatters from glass to glass by 0.6 to 1.2 V, depending on the layer, so only the mean of many is a prediction. A state's shares are as the DFT code divides it among the atoms, and another division would give other shares.", "zero_of_the_shifts": "The blank only adds HfO₂ to HfO₂, which should shift nothing, yet its vacuum step lies 0.26 ± 0.05 V from that of the stack with no layer, for an unknown cause. So the zero of these shifts is unsure by about that much, and those from the blank were mostly more negative than the measured ones.", "threshold_shift_of_all_cells_V": {"mean": -0.333, "standard_error": 0.068, "cells": 127, "mean_from_the_stack_with_no_layer": -0.069}, "r2SCAN": {"vacuum_step_hafnia_less_silica_eV": -0.678, "slab_gap_eV": 3.939, "highest_filled_state_shares": {"O": 0.95, "Si": 0.0, "Hf": 0.05, "Zr": 0.0, "Bi": 0.0}, "lowest_empty_state_shares": {"O": 0.41, "Si": 0.0, "Hf": 0.05, "Zr": 0.1, "Bi": 0.44}, "threshold_shift_V": -1.012, "largest_force_left_eV_per_angstrom": 0.054, "dopants": {"Bi": {"effective_coordination_number": 3.49, "oxygen_bond_angstrom": 2.17, "share_of_its_oxygens_on_Si": 0.4, "share_of_its_oxygens_on_Hf": 0.53}, "Zr": {"effective_coordination_number": 5.36, "oxygen_bond_angstrom": 2.077, "share_of_its_oxygens_on_Si": 0.14, "share_of_its_oxygens_on_Hf": 0.76}}, "Si_O_Si_bridges": 43, "oxygens_on_one_Si": 10, "O_O_bonds": 0}, "structure_from_the_learned_potentials": {"cell_angstrom": [10.5, 10.5, 29.0], "elements": "O O O O O O O O O Si O O Si Si O Si Si Si O O O O O O O Si O O O O O Si O O O O O O O O O O Si Si Si O Si O O O Si O O O Si Si O O Si Si Si O Si O Si Si O O Si O Si Si O Hf O O O O O O O Hf Hf O O O Hf Hf O Hf O O O Hf Hf O Hf O O O Hf O O O O O O Hf O O O O Hf O O Hf O Hf Hf O O O O Hf O Hf O O O O O Hf O Hf Hf O Hf Hf O Hf O Hf O O O O Zr Bi O O Bi O O O O Zr Bi Zr Bi O O O O Zr O O", "tags": "1001000100101011101011011101100011011110001100100000001011101111101100002221211212211121211222111111121212112122211111221221121112222212212221221111111111111111111111", "positions_angstrom": [[1.398, 0.253, 10.035], [7.977, 2.748, 6.668], [0.426, 9.484, 7.25], [1.141, 6.231, 13.068], [2.584, 2.646, 5.541], [4.185, 0.449, 6.002], [9.515, 9.741, 5.064], [2.003, 5.243, 9.863], [2.039, 4.202, 7.567], [7.746, 1.691, 7.864], [0.424, 3.835, 14.027], [6.371, 1.012, 7.407], [2.526, 1.131, 9.287], [0.568, 9.525, 5.624], [7.784, 3.786, 14.165], [5.283, 5.117, 9.494], [10.435, 0.042, 10.654], [9.56, 9.828, 8.038], [6.308, 9.919, 10.296], [1.297, 8.131, 5.127], [8.554, 5.992, 10.005], [3.98, 0.5, 9.548], [8.597, 4.931, 5.427], [10.298, 4.687, 11.547], [7.485, 2.088, 9.394], [2.816, 3.999, 10.587], [0.085, 3.268, 6.039], [5.78, 5.466, 13.949], [5.672, 6.338, 10.499], [8.351, 9.051, 7.283], [9.152, 0.88, 7.868], [5.559, 10.349, 6.66], [8.073, 6.163, 15.185], [8.098, 5.904, 12.591], [2.138, 6.81, 7.302], [9.652, 9.535, 9.625], [7.357, 1.372, 12.067], [4.884, 9.292, 16.205], [9.632, 1.451, 10.811], [9.245, 4.48, 8.011], [2.243, 1.184, 7.693], [7.773, 6.522, 7.378], [8.747, 5.102, 11.351], [4.739, 7.441, 11.278], [9.147, 3.828, 6.502], [1.614, 5.299, 5.244], [2.481, 7.11, 13.262], [8.038, 7.598, 5.041], [1.598, 0.23, 5.291], [6.657, 4.666, 8.638], [1.607, 3.85, 6.049], [4.051, 5.562, 8.56], [10.165, 6.702, 6.407], [6.602, 9.758, 5.52], [8.139, 2.118, 10.86], [1.216, 6.734, 5.967], [9.994, 8.193, 14.088], [3.465, 6.707, 12.013], [4.948, 9.685, 9.473], [2.69, 1.112, 6.124], [7.376, 5.368, 13.969], [2.359, 4.084, 12.207], [0.854, 4.682, 12.752], [4.132, 8.438, 10.15], [0.517, 9.328, 13.531], [8.066, 5.465, 8.558], [4.458, 4.07, 10.497], [8.006, 3.684, 11.225], [8.619, 6.443, 6.005], [5.19, 9.317, 7.892], [2.451, 5.576, 8.315], [8.099, 9.102, 5.671], [5.582, 3.929, 22.142], [4.113, 7.43, 23.529], [2.817, 2.183, 23.904], [4.107, 9.232, 19.538], [5.259, 9.179, 23.954], [9.351, 9.259, 20.041], [9.539, 0.386, 18.153], [8.112, 3.931, 21.952], [6.376, 10.444, 14.026], [6.699, 5.679, 22.432], [1.448, 2.182, 22.429], [5.61, 1.74, 15.897], [4.226, 6.841, 17.85], [6.798, 0.562, 18.103], [1.45, 9.181, 22.427], [0.665, 5.688, 18.41], [0.01, 2.179, 23.956], [3.098, 0.42, 19.755], [6.957, 3.913, 18.268], [2.818, 9.184, 23.902], [2.816, 5.686, 23.903], [4.112, 0.429, 23.532], [8.2, 3.775, 19.846], [3.854, 1.247, 17.832], [3.12, 3.942, 19.817], [1.507, 0.356, 18.487], [8.202, 9.207, 16.095], [7.18, 5.641, 20.285], [8.108, 0.371, 19.741], [2.863, 7.431, 21.944], [9.749, 4.207, 18.648], [5.257, 5.679, 23.954], [1.732, 2.245, 20.29], [8.067, 5.682, 23.908], [3.406, 3.679, 15.462], [6.524, 10.304, 16.166], [0.332, 3.932, 22.142], [6.901, 9.231, 20.323], [0.334, 7.432, 22.141], [0.011, 9.181, 23.954], [9.363, 7.431, 23.534], [7.0, 7.154, 18.197], [6.894, 2.16, 20.234], [5.724, 5.657, 18.619], [4.276, 2.146, 20.09], [9.398, 7.559, 15.833], [4.111, 3.929, 23.532], [8.113, 0.431, 21.95], [1.746, 3.889, 18.29], [8.069, 2.183, 23.909], [8.114, 7.43, 21.95], [0.374, 9.112, 18.762], [1.792, 7.522, 18.321], [6.7, 2.181, 22.434], [4.99, 2.809, 13.388], [9.781, 7.099, 18.889], [0.167, 8.936, 16.717], [2.862, 0.432, 21.946], [5.584, 0.431, 22.142], [9.365, 0.43, 23.533], [0.334, 0.431, 22.138], [1.448, 5.683, 22.428], [3.209, 7.494, 19.815], [5.259, 2.18, 23.959], [6.7, 9.181, 22.432], [9.788, 0.33, 16.107], [5.586, 7.43, 22.141], [9.362, 3.93, 23.536], [8.068, 9.184, 23.907], [8.03, 7.601, 19.814], [2.86, 3.931, 21.948], [0.01, 5.681, 23.957], [4.376, 5.766, 20.148], [5.545, 8.17, 12.446], [0.426, 2.196, 18.68], [9.659, 3.904, 15.722], [10.496, 9.768, 12.057], [0.23, 2.142, 16.56], [3.284, 7.972, 16.389], [4.476, 4.002, 18.276], [2.381, 2.591, 9.976], [0.105, 5.933, 16.43], [0.528, 0.095, 14.51], [4.07, 4.479, 13.849], [3.471, 1.592, 15.784], [5.569, 2.262, 18.494], [7.155, 9.469, 12.214], [2.023, 8.655, 13.394], [8.192, 1.321, 15.428], [3.254, 6.522, 14.562], [9.387, 2.077, 20.011], [6.708, 1.987, 13.984], [1.703, 9.113, 20.353], [1.733, 5.662, 20.238]]}, "structure_after_r2SCAN": {"cell_angstrom": [10.5, 10.5, 29.0], "elements": "O O O O O O O O O Si O O Si Si O Si Si Si O O O O O O O Si O O O O O Si O O O O O O O O O O Si Si Si O Si O O O Si O O O Si Si O O Si Si Si O Si O Si Si O O Si O Si Si O Hf O O O O O O O Hf Hf O O O Hf Hf O Hf O O O Hf Hf O Hf O O O Hf O O O O O O Hf O O O O Hf O O Hf O Hf Hf O O O O Hf O Hf O O O O O Hf O Hf Hf O Hf Hf O Hf O Hf O O O O Zr Bi O O Bi O O O O Zr Bi Zr Bi O O O O Zr O O", "tags": "1001000100101011101011011101100011011110001100100000001011101111101100002221211212211121211222111111121212112122211111221221121112222212212221221111111111111111111111", "positions_angstrom": [[1.489, 0.214, 10.024], [7.977, 2.748, 6.668], [0.426, 9.484, 7.25], [1.358, 6.231, 13.234], [2.584, 2.646, 5.541], [4.185, 0.449, 6.002], [9.515, 9.741, 5.064], [2.023, 5.248, 9.862], [2.039, 4.202, 7.567], [7.746, 1.691, 7.864], [0.46, 3.822, 13.938], [6.371, 1.012, 7.407], [2.575, 1.142, 9.279], [0.568, 9.525, 5.624], [7.95, 3.89, 14.139], [5.295, 5.135, 9.486], [10.519, 0.016, 10.626], [9.56, 9.828, 8.038], [6.381, 9.972, 10.256], [1.297, 8.131, 5.127], [8.579, 6.04, 9.975], [4.048, 0.553, 9.522], [8.597, 4.931, 5.427], [10.427, 4.951, 11.557], [7.545, 2.14, 9.386], [2.853, 4.01, 10.58], [0.085, 3.268, 6.039], [5.954, 5.59, 14.113], [5.715, 6.367, 10.458], [8.351, 9.051, 7.283], [9.152, 0.88, 7.868], [5.559, 10.349, 6.66], [8.341, 6.246, 15.182], [8.136, 5.988, 12.557], [2.138, 6.81, 7.302], [9.693, 9.526, 9.614], [7.51, 1.418, 12.016], [5.099, 9.416, 16.123], [9.757, 1.452, 10.74], [9.245, 4.48, 8.011], [2.243, 1.184, 7.693], [7.773, 6.522, 7.378], [8.85, 5.201, 11.343], [4.84, 7.484, 11.272], [9.147, 3.828, 6.502], [1.614, 5.299, 5.244], [2.65, 7.181, 13.298], [8.038, 7.598, 5.041], [1.598, 0.23, 5.291], [6.657, 4.666, 8.638], [1.607, 3.85, 6.049], [4.051, 5.562, 8.56], [10.165, 6.702, 6.407], [6.602, 9.758, 5.52], [8.285, 2.162, 10.813], [1.216, 6.734, 5.967], [10.155, 8.245, 14.146], [3.596, 6.721, 12.035], [5.002, 9.728, 9.473], [2.69, 1.112, 6.124], [7.544, 5.477, 14.003], [2.433, 4.113, 12.188], [0.971, 4.75, 12.758], [4.194, 8.498, 10.186], [0.63, 9.352, 13.493], [8.066, 5.465, 8.558], [4.492, 4.094, 10.497], [8.241, 3.722, 11.201], [8.619, 6.443, 6.005], [5.19, 9.317, 7.892], [2.451, 5.576, 8.315], [8.099, 9.102, 5.671], [5.821, 4.056, 22.004], [4.352, 7.557, 23.391], [3.056, 2.31, 23.766], [4.332, 9.351, 19.417], [5.498, 9.306, 23.817], [9.591, 9.336, 19.922], [9.777, 0.492, 18.056], [8.351, 4.058, 21.814], [6.562, 10.518, 13.952], [6.938, 5.806, 22.294], [1.687, 2.309, 22.291], [5.798, 1.832, 15.779], [4.381, 6.951, 17.738], [7.031, 0.705, 17.991], [1.688, 9.308, 22.289], [0.895, 5.81, 18.264], [0.249, 2.306, 23.818], [3.332, 0.544, 19.635], [7.174, 4.028, 18.127], [3.057, 9.311, 23.764], [3.055, 5.812, 23.765], [4.351, 0.556, 23.394], [8.401, 3.901, 19.723], [4.084, 1.349, 17.729], [3.342, 4.063, 19.684], [1.747, 0.506, 18.352], [8.44, 9.32, 16.099], [7.407, 5.777, 20.13], [8.346, 0.487, 19.616], [3.101, 7.558, 21.806], [9.959, 4.413, 18.597], [5.496, 5.806, 23.816], [1.965, 2.374, 20.155], [8.306, 5.809, 23.77], [3.548, 3.716, 15.357], [6.757, 10.395, 16.086], [0.571, 4.059, 22.004], [7.138, 9.345, 20.164], [0.572, 7.559, 22.004], [0.25, 9.308, 23.817], [9.602, 7.558, 23.396], [7.142, 7.301, 18.058], [7.12, 2.278, 20.105], [5.914, 5.774, 18.475], [4.51, 2.282, 19.971], [9.63, 7.637, 15.976], [4.35, 4.056, 23.394], [8.352, 0.558, 21.812], [1.952, 4.025, 18.161], [8.308, 2.31, 23.771], [8.353, 7.557, 21.812], [0.604, 9.269, 18.628], [1.971, 7.647, 18.234], [6.939, 2.308, 22.296], [5.228, 2.99, 13.286], [9.878, 7.337, 18.36], [0.479, 9.119, 16.569], [3.101, 0.558, 21.808], [5.823, 0.558, 22.004], [9.604, 0.556, 23.395], [0.573, 0.558, 22.0], [1.687, 5.81, 22.29], [3.43, 7.615, 19.693], [5.498, 2.307, 23.821], [6.939, 9.308, 22.294], [10.002, 0.437, 15.989], [5.825, 7.557, 22.003], [9.601, 4.057, 23.398], [8.307, 9.31, 23.769], [8.236, 7.731, 19.636], [3.099, 4.058, 21.81], [0.249, 5.808, 23.819], [4.602, 5.877, 20.026], [5.683, 8.2, 12.42], [0.651, 2.314, 18.563], [9.811, 4.016, 15.68], [10.564, 9.714, 12.009], [0.428, 2.246, 16.46], [3.46, 8.15, 16.308], [4.677, 4.115, 18.131], [2.418, 2.6, 9.965], [0.418, 5.962, 16.28], [0.667, 0.209, 14.346], [4.263, 4.59, 13.821], [3.664, 1.629, 15.696], [5.798, 2.387, 18.375], [7.281, 9.518, 12.161], [2.156, 8.717, 13.338], [8.375, 1.408, 15.336], [3.508, 6.701, 14.585], [9.608, 2.214, 19.869], [6.904, 2.091, 13.908], [1.932, 9.26, 20.215], [1.942, 5.798, 20.105]]}, "run_times": ["melt and quench of 2 cells with the learned potential PET-MAD, 64 runs (166 atoms): 2,964 to 5,564 s each on 4 vCPUs (AMD EPYC).", "r²SCAN relaxation, 128 runs (166 atoms): 110 to 725 s each on 16 vCPUs (AMD EPYC, Intel Xeon).", "HSE06 single point, 4 runs (166 atoms): 494 to 808 s each on 16 vCPUs (AMD EPYC, Intel Xeon)."]}